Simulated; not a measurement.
{"material": "amorphous Hf₇₁Zr₂₂Al₇ oxide", "family": "amorphous high-κ oxides", "design": {"base": "Hf", "second": "Al", "second_percent": 7, "third": "Zr", "third_percent": 22, "fourth": null, "fourth_percent": 0, "nitrogen": 0}, "nominal_atomic_percent": {"Al": 2.36, "Hf": 23.95, "O": 66.27, "Zr": 7.42}, "method": "One cell of this glass, which learned potentials quenched from the melt and DFT then relaxed. One cell's values scatter about the glass's. Springs kept the hot anions from pairing. So fast a quench leaves more disorder than a real glass has, and the composition may really crystallise or unmix. VASP then calculated the cells in r²SCAN+rVV10 at one k-point, without spin. A cell counts as relaxed if no force is over 0.15 eV/Å. A learned potential proposes how the ions follow a strain or a field, and directions in which it slides are pinned. That can leave one cell's modulus a fifth too high. The moduli are Voigt's averages, an upper bound. Neighbours are counted within 1.32 times the cation's usual distance to its three nearest anions, and their means are over the cations. The mean bond length averages each kind of bond's median. The formation energy is from the elements' crystals and molecules, whose runs had their own cutoff and k-meshes, with no correction. The electrons' responses are plain r²SCAN's. The spectrum is of independent electrons on a finer mesh, with the empty bands raised by HSE06's shift. Tauc's line is fitted where α is 30,000 to 200,000 per cm, and no gap is given where it ends well below the cells' lowest transitions. The index is at 633 nm, from ε∞ in a finite field, with that spectrum's dispersion.", "check_against_measurements": {"summary": "Against measurements on dense films and bulk glasses of oxides and oxynitrides, this method's mean error, and its root-mean-square error in a change, were: density 1% low and 5% (45 cases); Young's modulus 18% low and 21% (29 cases); index 1% high and 3% (34 cases); dielectric constant κ 3% low and 37% (76 cases); Tauc gap 13% low and 23% (31 cases, and 1 with no value). Over amorphous materials of all sorts, they were 1% high and 2% for 50 bond lengths, and 1% high and 13% for 53 coordination numbers. No formation energy or thermal conductivity was compared.", "properties": {"density": {"bar": "met", "least_change_taken_as_resolved": "12%"}, "Young's modulus": {"bar": "missed, with an error in a change of 21% (23% among films), against a bar of 11% and 64% for predicting no change", "least_change_taken_as_resolved": "26%"}, "refractive index": {"bar": "missed, with an error in a change of 4.1% among films, against a bar of 3.5% and 19% for predicting no change", "least_change_taken_as_resolved": "7%"}, "dielectric constant κ": {"bar": "missed, with an error in a change of 37% (45% among films), against a bar of 15% and 90% for predicting no change", "least_change_taken_as_resolved": "57%"}, "Tauc gap": {"bar": "missed, with an error in a change of 23%, against a bar of 9% and 39% for predicting no change", "least_change_taken_as_resolved": "26%"}, "mean bond length": {"bar": "missed, with an error in a change of 2.7% among films, against a bar of 2% and 22% for predicting no change", "least_change_taken_as_resolved": "4%"}, "mean coordination number": {"bar": "missed, with an error in a change of 13% (15% among films), against a bar of 10% and 69% for predicting no change", "least_change_taken_as_resolved": "17%"}}}, "atoms_in_the_cell": {"Al": 2, "Hf": 24, "O": 67, "Zr": 8}, "density_g_per_cm3": 8.326, "youngs_modulus_gpa": 125.994, "mean_coordination": 6.382, "mean_bond_length_angstrom": 2.102, "formation_energy_ev_per_atom": -3.652, "bulk_modulus_gpa": 62.327, "shear_modulus_gpa": 54.164, "failures": [], "structure_from_the_learned_potential": {"cubic_cell_side_angstrom": 10.713, "positions_angstrom": {"Al": [[8.072, 2.388, 10.536], [2.814, 9.453, 1.397]], "Hf": [[7.964, 0.913, 2.868], [6.481, 1.935, 7.63], [7.261, 3.655, 4.515], [8.941, 8.022, 3.373], [0.142, 3.565, 9.431], [9.425, 0.38, 7.985], [6.554, 9.643, 6.453], [1.168, 7.142, 2.405], [6.758, 10.253, 10.299], [3.33, 10.377, 6.868], [8.809, 4.839, 7.038], [5.934, 4.989, 9.517], [8.684, 5.404, 1.212], [0.381, 1.045, 0.881], [0.656, 5.567, 5.35], [4.85, 1.27, 4.471], [3.632, 8.297, 9.345], [2.659, 5.384, 8.134], [3.734, 4.48, 4.728], [5.74, 7.331, 1.055], [5.879, 9.426, 3.251], [0.668, 8.032, 7.545], [6.307, 6.717, 4.804], [10.158, 8.558, 10.648]], "O": [[5.428, 3.303, 8.674], [4.389, 6.18, 8.836], [1.902, 5.689, 1.417], [10.21, 4.921, 0.108], [8.549, 2.098, 4.371], [1.582, 3.756, 4.741], [5.068, 7.556, 3.203], [4.797, 9.174, 5.205], [7.452, 6.842, 2.501], [10.285, 9.617, 7.072], [9.847, 7.245, 1.543], [0.808, 4.353, 7.498], [9.781, 2.349, 0.049], [1.65, 2.104, 10.461], [7.155, 3.815, 0.359], [3.273, 10.306, 10.549], [7.527, 9.64, 8.378], [9.97, 1.017, 2.59], [3.17, 4.014, 6.647], [7.322, 6.352, 10.606], [5.787, 4.937, 3.563], [2.35, 6.116, 4.01], [6.626, 0.213, 4.429], [7.266, 5.652, 8.166], [1.999, 6.776, 6.448], [0.861, 2.92, 2.09], [1.827, 0.183, 2.109], [8.708, 4.12, 2.78], [9.04, 3.834, 8.696], [10.087, 6.51, 6.661], [5.226, 3.114, 5.194], [1.903, 7.091, 9.003], [2.055, 9.285, 5.605], [5.416, 0.699, 9.271], [5.046, 5.417, 0.717], [7.46, 1.057, 0.872], [1.227, 8.617, 0.909], [10.461, 6.49, 3.83], [5.243, 0.712, 6.526], [2.955, 1.048, 5.219], [4.511, 6.22, 5.565], [9.897, 4.085, 5.398], [2.828, 1.41, 7.868], [2.168, 9.384, 8.216], [7.453, 3.319, 6.543], [10.356, 10.502, 10.11], [6.776, 7.685, 6.874], [8.064, 9.667, 2.634], [6.325, 2.323, 3.004], [4.665, 9.183, 7.75], [5.807, 8.227, 9.819], [7.381, 8.463, 4.679], [2.156, 4.343, 9.727], [7.845, 1.411, 9.098], [0.08, 1.86, 7.873], [10.612, 9.114, 3.669], [5.924, 9.417, 1.265], [2.527, 8.623, 3.094], [4.164, 2.778, 0.5], [0.455, 1.388, 5.03], [7.751, 5.506, 5.249], [7.904, 0.587, 6.682], [3.61, 3.637, 2.828], [4.412, 0.044, 2.943], [9.825, 7.645, 8.945], [8.216, 8.866, 10.659], [3.778, 7.984, 0.688]], "Zr": [[7.604, 7.621, 8.806], [3.276, 7.78, 4.832], [2.334, 3.824, 1.107], [1.553, 2.504, 6.519], [5.421, 3.734, 1.839], [3.604, 1.41, 9.794], [10.378, 2.87, 3.764], [1.261, 10.48, 4.031]]}}, "structure_relaxed_by_dft": {"cubic_cell_side_angstrom": 10.698, "positions_angstrom": {"Al": [[8.075, 2.407, 10.494], [2.823, 9.456, 1.401]], "Hf": [[7.956, 0.914, 2.853], [6.474, 1.913, 7.613], [7.267, 3.655, 4.517], [8.921, 8.002, 3.374], [0.147, 3.554, 9.426], [9.417, 0.372, 7.993], [6.553, 9.63, 6.43], [1.16, 7.154, 2.411], [6.745, 10.248, 10.284], [3.324, 10.356, 6.857], [8.815, 4.805, 7.048], [5.917, 4.985, 9.494], [8.661, 5.406, 1.208], [0.389, 1.034, 0.869], [0.653, 5.559, 5.34], [4.842, 1.276, 4.458], [3.62, 8.304, 9.343], [2.644, 5.393, 8.124], [3.728, 4.48, 4.722], [5.718, 7.317, 1.059], [5.871, 9.413, 3.241], [0.664, 8.023, 7.522], [6.304, 6.706, 4.827], [10.142, 8.539, 10.63]], "O": [[5.423, 3.289, 8.67], [4.379, 6.166, 8.818], [1.869, 5.679, 1.431], [10.174, 4.928, 0.079], [8.544, 2.095, 4.361], [1.579, 3.757, 4.723], [5.072, 7.54, 3.208], [4.784, 9.176, 5.198], [7.441, 6.826, 2.5], [10.254, 9.603, 7.049], [9.829, 7.234, 1.537], [0.775, 4.356, 7.502], [9.776, 2.336, 0.059], [1.656, 2.101, 10.436], [7.155, 3.823, 0.362], [3.284, 10.283, 10.523], [7.496, 9.625, 8.355], [9.971, 1.002, 2.587], [3.141, 4.02, 6.635], [7.298, 6.354, 10.596], [5.786, 4.93, 3.567], [2.344, 6.119, 4.006], [6.613, 0.216, 4.417], [7.279, 5.637, 8.172], [1.994, 6.765, 6.443], [0.862, 2.91, 2.073], [1.837, 0.195, 2.103], [8.711, 4.111, 2.769], [8.997, 3.762, 8.703], [10.071, 6.497, 6.649], [5.217, 3.113, 5.208], [1.883, 7.09, 8.995], [2.031, 9.264, 5.607], [5.402, 0.681, 9.225], [5.027, 5.404, 0.714], [7.45, 1.078, 0.864], [1.225, 8.632, 0.91], [10.439, 6.476, 3.824], [5.236, 0.701, 6.511], [2.944, 1.036, 5.205], [4.498, 6.213, 5.564], [9.885, 4.069, 5.397], [2.837, 1.419, 7.851], [2.153, 9.386, 8.21], [7.446, 3.313, 6.536], [10.329, 10.485, 10.071], [6.75, 7.662, 6.858], [8.06, 9.651, 2.634], [6.319, 2.319, 3.013], [4.642, 9.144, 7.728], [5.785, 8.223, 9.806], [7.37, 8.461, 4.682], [2.161, 4.343, 9.722], [7.827, 1.385, 9.093], [0.091, 1.847, 7.868], [10.617, 9.076, 3.614], [5.928, 9.404, 1.263], [2.535, 8.632, 3.095], [4.177, 2.768, 0.507], [0.457, 1.386, 5.026], [7.754, 5.499, 5.263], [7.893, 0.586, 6.671], [3.614, 3.619, 2.834], [4.406, 0.046, 2.928], [9.811, 7.637, 8.924], [8.203, 8.858, 10.627], [3.766, 7.971, 0.705]], "Zr": [[7.592, 7.616, 8.795], [3.274, 7.773, 4.83], [2.342, 3.825, 1.111], [1.552, 2.492, 6.508], [5.432, 3.732, 1.84], [3.611, 1.423, 9.77], [10.37, 2.863, 3.751], [1.258, 10.467, 4.017]]}}, "run_times": ["melt and quench on the learned potential PET-MAD-S 1.6 (with VASP's single points, to correct its pressure), 6 runs (98 to 103 atoms): 4,079 to 8,638 s each on 4 vCPUs (AMD EPYC, Intel Xeon).", "r²SCAN+rVV10 relaxation in VASP, 6 runs (98 to 103 atoms): 354 to 826 s each on 16 vCPUs (AMD EPYC).", "r²SCAN response to a field in VASP, 4 runs (98 to 103 atoms): 934 to 2,095 s each on 16 vCPUs (AMD EPYC, Intel Xeon).", "r²SCAN+rVV10 force constants in VASP, 4 runs (98 to 103 atoms): 515 to 872 s each on 16 vCPUs (AMD EPYC).", "r²SCAN+rVV10 elastic constants in VASP, 6 runs (98 to 103 atoms): 835 to 2,017 s each on 16 vCPUs (AMD EPYC, Intel Xeon).", "HSE06 levels in VASP, 4 runs (98 to 103 atoms): 267 to 418 s each on 16 vCPUs (AMD EPYC).", "r²SCAN optical spectrum in VASP, 4 runs (98 to 103 atoms): 553 to 922 s each on 16 vCPUs (AMD EPYC, Intel Xeon)."]}